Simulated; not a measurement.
{"formula": "Sr3TeO4Br2", "space_group": "Amm2", "property": "effective masses", "method": {"name": "r²SCAN without spin–orbit coupling or phonons, as the bare bands' conductivity masses, averaged over each edge's carriers at 300 K", "program": "The DFT code and BoltzTraP2 26.3.1", "known_error": "We have no test on bands as narrow as its holes', whose masses depend strongly on the functional, and whose real carriers often hop as small polarons, while in our tests the electrons' masses of 12 semiconductors were 8% off HSE06's."}, "notes": ["A carrier's mass is the harmonic mean over directions.", "The distance to the next band is the least at one k-point, among the states within 0.1 eV of the edge.", "Coordinates of k are in the reciprocal axes of the conventional cell.", "The remaining notes are on the crystal's structure and ground state.", "The gap in r²SCAN is typically 20 to 30% too narrow, by our tests."], "structure": {"cell": {"a": 5.696, "b": 5.703, "c": 13.208}, "sites": [["Sr", "2a", 0, 0, 0], ["Sr", "2a", 0, 0, 0.3115], ["Sr", "2b", 0.5, 0, 0.5053], ["Te", "2b", 0.5, 0, 0.8435], ["Br", "2a", 0, 0, 0.6332], ["Br", "2b", 0.5, 0, 0.1448], ["O", "8f", 0.2714, 0.2292, 0.8991]], "relaxed_in": "r²SCAN", "starting_structure": "a calculated one, made by putting other elements into a structure from the Materials Project or the Crystallography Open Database and relaxing it with the learned potential PET-OMat"}, "values": {"electron_mass_mₑ": 1.1, "electron_masses_by_direction_mₑ": {"along b": 0.69, "along a": 0.82, "along c": 5.9}, "electron_density_of_states_mass_mₑ": 1.3, "effective_density_of_conduction_states_at_300_K_per_cm3": 3.7e+19, "conduction_bottom_at": "Γ", "distance_to_the_next_conduction_band_eV": 0.37, "hole_mass_mₑ": 3.4, "hole_masses_by_direction_mₑ": {"along b": 2.4, "along a": 2.5, "along c": 14}, "hole_density_of_states_mass_mₑ": 5.0, "effective_density_of_valence_states_at_300_K_per_cm3": 2.8e+20, "valence_top_at": "near k = (0.5, 0.43, 0)", "distance_to_the_next_valence_band_eV": 0.31}, "ground_state": {"method": "r²SCAN", "program": "dft", "energy_above_hull_meV_per_atom": 0, "magnetic_order": "none"}, "run_times": {"this_property": ["r²SCAN single point with band energies (10 atoms, 48 k-points, bands at 58 k-points): 33 s on 4 vCPUs (Intel Xeon).", "r²SCAN single point with band energies, 4 runs (10 atoms, 48 k-points): from 17 s (bands at 281 k-points) to 20 s (bands at 320 k-points) on 16 vCPUs (AMD EPYC), summing to 72 s.", "BoltzTraP2, band interpolation and Boltzmann transport (10 atoms, 4 bands, 555 irreducible k-points): 5 s on 4 vCPUs (AMD EPYC).", "Together these used 22 vCPU-minutes."]}}